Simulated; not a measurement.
{"formula": "Mo2Rh3Ir3", "space_group": "Amm2", "property": "electric field gradients and quadrupole couplings", "method": {"name": "r²SCAN", "program": "dft", "known_error": "These runs use's own PAW data, which differ from the ground state's."}, "notes": ["The gradients are for atoms at rest. Vzz is the tensor's principal value of largest size. A coupling is the size of eQVzz/h, for the isotope's tabulated quadrupole moment Q (Stone, IAEA, INDC(NDS)-0833, 2021). A site's number counts its element's sites in the structure's order.", "Spin–orbit coupling is left out, which can move the gradients at and beside Ir. In our tests it moved some heavy elements' by next to nothing, and Bi's in Bi₂Se₃ by over half."], "caution": "Some of these results are doubtful; see the notes after them.", "values": {"sites": {"Mo1": {"Vzz_1e21_V_per_m2": 2.33, "asymmetry": 0.36, "isotope": "95Mo", "quadrupole_coupling_size_MHz": 1.24, "highest_NQR_line_MHz": 0.363}, "Mo2": {"Vzz_1e21_V_per_m2": -3.38, "asymmetry": 0.94, "isotope": "95Mo", "quadrupole_coupling_size_MHz": 1.8, "highest_NQR_line_MHz": 0.48}, "Rh1": {"Vzz_1e21_V_per_m2": 0.88, "asymmetry": 0.08}, "Rh2": {"Vzz_1e21_V_per_m2": 1.37, "asymmetry": 0.54}, "Ir1": {"Vzz_1e21_V_per_m2": -6.55, "asymmetry": 0.14, "Vzz_axis": "along a", "isotope": "191Ir", "quadrupole_coupling_size_MHz": 129, "highest_NQR_line_MHz": 64.8}, "Ir2": {"Vzz_1e21_V_per_m2": 4.6, "asymmetry": 0.81, "Vzz_axis": "at 54° to its shortest bond (to Rh)", "isotope": "191Ir", "quadrupole_coupling_size_MHz": 90.8, "highest_NQR_line_MHz": 50.2}}}, "structure": {"cell": {"a": 4.365, "b": 5.48, "c": 9.491}, "sites": [["Mo", "2a", 0, 0, 0], ["Mo", "2b", 0.5, 0, 0.3331], ["Rh", "2a", 0, 0, 0.4987], ["Rh", "4e", 0.5, 0.2497, 0.0818], ["Ir", "2b", 0.5, 0, 0.8314], ["Ir", "4d", 0, 0.249, 0.7485]], "relaxed_in": "r²SCAN", "starting_structure": "a calculated one from the Open Quantum Materials Database"}, "ground_state": {"method": "r²SCAN", "program": "dft", "energy_above_hull_meV_per_atom": 0, "magnetic_order": "none"}, "notes_on_the_results": {"notes": ["By Löwdin's projections in the DFT code, Ir1's d orbitals hold 7.83 electrons, and dxy + dx²−y² − (dxz + dyz)/2 − dz² is +0.06, with z along the axis of Vzz; Ir2's d orbitals hold 7.84 electrons, and dxy + dx²−y² − (dxz + dyz)/2 − dz² is −0.03, with z along the axis of Vzz. These counts move charge from anions to cations, so they compare only between sites with like neighbours, and to about 0.03 electron. A positive imbalance makes Vzz more positive, but uneven p orbitals, which aren't counted, often outweigh it.", "The gradient at Ir1 and Ir2 is less sure than the known error says.", "At Mo1, Mo2, Rh1 and Rh2, a coarser mesh of k-points may change the gradient by up to a quarter, or by 0.04 × 10²¹ V/m² where it is small.", "Where the asymmetry is near 1, Vzz's sign and axis say little."]}, "run_times": {"this_property": ["r²SCAN single point with electric field gradients (8 atoms, 3,744 k-points): 4.4 min on 4 vCPUs (Intel Xeon).", "r²SCAN single point with electric field gradients on a coarser k-mesh as a check (8 atoms, 1,728 k-points): 2.3 min on 4 vCPUs (Intel Xeon).", "r²SCAN single point (8 atoms, 864 k-points): 59 s on 4 vCPUs (AMD EPYC).", "Together these used 31 vCPU-minutes."]}}